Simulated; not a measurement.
{"series": "Responses to fields and strains: Hf0.5Zr0.5O2 with 1 X on cation sites and 1 Ta on cation sites, in a cell of 32 formula units, stress-free", "what_changes": "the element X", "about": "These values are gathered from the members' own records, and the series may have further members that aren't given here. A pair of members is compared in the methods that have both. The methods disagree on it if two put it in opposite orders, each by more than any stated margin, and it's otherwise too close to tell if one is within that margin. Signs are counted likewise. A percentage is null where the mean size is within the margin. Agreement between methods doesn't show that they're right.", "quantities": [{"quantity": "the polar phase's mean static permittivity", "methods_and_checks": ["DFT, for one domain at 0 K, from structures that the learned potential PET-MAD proposed. Each functional has its own relaxations. Against measurements, the static permittivity of stress-free cells in r²SCAN+rVV10 had errors of −31 to +145% (8 values) in HfO2 and its alloys and −11 to +27% (6 values) in ZrO2 and its alloys."], "members": [{"member": "Al", "r²SCAN+rVV10": 23.3, "r²SCAN": 24.2, "PBEsol": 24.6, "LDA": 23.1, "HSE06": 23.3}, {"member": "Ga", "r²SCAN+rVV10": 23.4, "r²SCAN": 24.3, "PBEsol": 24.8, "LDA": 23.2, "HSE06": 23.3}, {"member": "In", "r²SCAN+rVV10": 23.0, "r²SCAN": 23.8, "PBEsol": 24.4, "LDA": 22.9, "HSE06": 22.9}, {"member": "Sc", "r²SCAN+rVV10": 23.1, "r²SCAN": 23.9, "PBEsol": 24.5, "LDA": 22.9, "HSE06": 22.9}, {"member": "Y", "r²SCAN+rVV10": 23.1, "r²SCAN": 24.0, "PBEsol": 24.5, "LDA": 23.0, "HSE06": 23.0}, {"member": "La", "r²SCAN+rVV10": 23.8, "r²SCAN": 24.7, "PBEsol": 25.2, "LDA": 23.6, "HSE06": 23.7}, {"member": "Gd", "r²SCAN+rVV10": 23.3, "r²SCAN": 24.1, "PBEsol": 24.6, "LDA": 23.1, "HSE06": 23.2}, {"member": "Lu", "r²SCAN+rVV10": 23.0, "r²SCAN": 23.8, "PBEsol": 24.4, "LDA": 22.8, "HSE06": 22.9}], "agreement": {"margin": 0.2, "all methods": {"on_each_member's_sign": {"agree": 8, "disagree": 0}, "on_each_pair's_order": {"agree": 10, "disagree": 0, "too_close_to_tell": 18}}, "r²SCAN against r²SCAN+rVV10": {"on_each_member's_sign": {"agree": 8, "disagree": 0}, "on_each_pair's_order": {"agree": 15, "disagree": 0, "too_close_to_tell": 13}, "mean_difference": 0.85, "mean_absolute_difference_as_percent_of_the_mean_size": 3.7, "mean_absolute_difference_in_changes_between_members_as_percent_of_their_mean_size": 19.0}, "PBEsol against r²SCAN+rVV10": {"on_each_member's_sign": {"agree": 8, "disagree": 0}, "on_each_pair's_order": {"agree": 11, "disagree": 0, "too_close_to_tell": 17}, "mean_difference": 1.37, "mean_absolute_difference_as_percent_of_the_mean_size": 5.9, "mean_absolute_difference_in_changes_between_members_as_percent_of_their_mean_size": 14.3}, "LDA against r²SCAN+rVV10": {"on_each_member's_sign": {"agree": 8, "disagree": 0}, "on_each_pair's_order": {"agree": 12, "disagree": 0, "too_close_to_tell": 16}, "mean_difference": -0.175, "mean_absolute_difference_as_percent_of_the_mean_size": 0.8, "mean_absolute_difference_in_changes_between_members_as_percent_of_their_mean_size": 14.3}, "HSE06 against r²SCAN+rVV10": {"on_each_member's_sign": {"agree": 8, "disagree": 0}, "on_each_pair's_order": {"agree": 15, "disagree": 0, "too_close_to_tell": 13}, "mean_difference": -0.1, "mean_absolute_difference_as_percent_of_the_mean_size": 0.4, "mean_absolute_difference_in_changes_between_members_as_percent_of_their_mean_size": 16.7}}}, {"quantity": "the polar phase's e33, in C/m²", "methods_and_checks": ["DFT, for one domain at 0 K, from structures that the learned potential PET-MAD proposed. Each functional has its own relaxations. Signs are for an axis along the polarisation, as counted from the fluorite structure. This quantity wasn't checked against measurements in HfO2 or ZrO2."], "members": [{"member": "Al", "r²SCAN+rVV10": -1.61, "r²SCAN": -1.51, "PBEsol": -1.52, "LDA": -1.68, "HSE06": -1.49}, {"member": "Ga", "r²SCAN+rVV10": -1.61, "r²SCAN": -1.5, "PBEsol": -1.53, "LDA": -1.69, "HSE06": -1.47}, {"member": "In", "r²SCAN+rVV10": -1.53, "r²SCAN": -1.41, "PBEsol": -1.45, "LDA": -1.61, "HSE06": -1.39}, {"member": "Sc", "r²SCAN+rVV10": -1.51, "r²SCAN": -1.38, "PBEsol": -1.43, "LDA": -1.6, "HSE06": -1.36}, {"member": "Y", "r²SCAN+rVV10": -1.55, "r²SCAN": -1.42, "PBEsol": -1.46, "LDA": -1.63, "HSE06": -1.38}, {"member": "La", "r²SCAN+rVV10": -1.66, "r²SCAN": -1.51, "PBEsol": -1.55, "LDA": -1.74, "HSE06": -1.47}, {"member": "Gd", "r²SCAN+rVV10": -1.59, "r²SCAN": -1.45, "PBEsol": -1.49, "LDA": -1.66, "HSE06": -1.41}, {"member": "Lu", "r²SCAN+rVV10": -1.52, "r²SCAN": -1.39, "PBEsol": -1.43, "LDA": -1.6, "HSE06": -1.36}], "agreement": {"margin": 0.015, "all methods": {"on_each_member's_sign": {"agree": 8, "disagree": 0}, "on_each_pair's_order": {"agree": 21, "disagree": 1, "too_close_to_tell": 6}}, "r²SCAN against r²SCAN+rVV10": {"on_each_member's_sign": {"agree": 8, "disagree": 0}, "on_each_pair's_order": {"agree": 22, "disagree": 0, "too_close_to_tell": 6}, "mean_difference": 0.126, "mean_absolute_difference_as_percent_of_the_mean_size": 8.0, "mean_absolute_difference_in_changes_between_members_as_percent_of_their_mean_size": 29.8}, "PBEsol against r²SCAN+rVV10": {"on_each_member's_sign": {"agree": 8, "disagree": 0}, "on_each_pair's_order": {"agree": 24, "disagree": 0, "too_close_to_tell": 4}, "mean_difference": 0.09, "mean_absolute_difference_as_percent_of_the_mean_size": 5.7, "mean_absolute_difference_in_changes_between_members_as_percent_of_their_mean_size": 19.1}, "LDA against r²SCAN+rVV10": {"on_each_member's_sign": {"agree": 8, "disagree": 0}, "on_each_pair's_order": {"agree": 24, "disagree": 0, "too_close_to_tell": 4}, "mean_difference": -0.0787, "mean_absolute_difference_as_percent_of_the_mean_size": 5.0, "mean_absolute_difference_in_changes_between_members_as_percent_of_their_mean_size": 10.7}, "HSE06 against r²SCAN+rVV10": {"on_each_member's_sign": {"agree": 8, "disagree": 0}, "on_each_pair's_order": {"agree": 22, "disagree": 1, "too_close_to_tell": 5}, "mean_difference": 0.156, "mean_absolute_difference_as_percent_of_the_mean_size": 9.9, "mean_absolute_difference_in_changes_between_members_as_percent_of_their_mean_size": 44.4}}}, {"quantity": "the polar phase's d33 with its plane clamped, in pm/V", "methods_and_checks": ["DFT, for one domain at 0 K, from structures that the learned potential PET-MAD proposed. Each functional has its own relaxations. Signs are for an axis along the polarisation, as counted from the fluorite structure. This quantity wasn't checked against measurements in HfO2 or ZrO2."], "members": [{"member": "Al", "r²SCAN+rVV10": -4.11, "r²SCAN": -3.84, "PBEsol": -4.05, "LDA": -4.32, "HSE06": -3.7}, {"member": "Ga", "r²SCAN+rVV10": -4.14, "r²SCAN": -3.82, "PBEsol": -4.07, "LDA": -4.37, "HSE06": -3.67}, {"member": "In", "r²SCAN+rVV10": -3.97, "r²SCAN": -3.62, "PBEsol": -3.9, "LDA": -4.21, "HSE06": -3.47}, {"member": "Sc", "r²SCAN+rVV10": -3.88, "r²SCAN": -3.52, "PBEsol": -3.81, "LDA": -4.13, "HSE06": -3.37}, {"member": "Y", "r²SCAN+rVV10": -4.05, "r²SCAN": -3.66, "PBEsol": -3.95, "LDA": -4.29, "HSE06": -3.47}, {"member": "La", "r²SCAN+rVV10": -4.46, "r²SCAN": -4.01, "PBEsol": -4.31, "LDA": -4.71, "HSE06": -3.77}, {"member": "Gd", "r²SCAN+rVV10": -4.18, "r²SCAN": -3.78, "PBEsol": -4.06, "LDA": -4.41, "HSE06": -3.57}, {"member": "Lu", "r²SCAN+rVV10": -3.94, "r²SCAN": -3.56, "PBEsol": -3.86, "LDA": -4.18, "HSE06": -3.4}], "agreement": {"margin": 0.05, "all methods": {"on_each_member's_sign": {"agree": 8, "disagree": 0}, "on_each_pair's_order": {"agree": 21, "disagree": 1, "too_close_to_tell": 6}}, "r²SCAN against r²SCAN+rVV10": {"on_each_member's_sign": {"agree": 8, "disagree": 0}, "on_each_pair's_order": {"agree": 22, "disagree": 1, "too_close_to_tell": 5}, "mean_difference": 0.365, "mean_absolute_difference_as_percent_of_the_mean_size": 8.9, "mean_absolute_difference_in_changes_between_members_as_percent_of_their_mean_size": 30.9}, "PBEsol against r²SCAN+rVV10": {"on_each_member's_sign": {"agree": 8, "disagree": 0}, "on_each_pair's_order": {"agree": 22, "disagree": 0, "too_close_to_tell": 6}, "mean_difference": 0.09, "mean_absolute_difference_as_percent_of_the_mean_size": 2.2, "mean_absolute_difference_in_changes_between_members_as_percent_of_their_mean_size": 16.8}, "LDA against r²SCAN+rVV10": {"on_each_member's_sign": {"agree": 8, "disagree": 0}, "on_each_pair's_order": {"agree": 23, "disagree": 0, "too_close_to_tell": 5}, "mean_difference": -0.236, "mean_absolute_difference_as_percent_of_the_mean_size": 5.8, "mean_absolute_difference_in_changes_between_members_as_percent_of_their_mean_size": 7.0}, "HSE06 against r²SCAN+rVV10": {"on_each_member's_sign": {"agree": 8, "disagree": 0}, "on_each_pair's_order": {"agree": 22, "disagree": 1, "too_close_to_tell": 5}, "mean_difference": 0.539, "mean_absolute_difference_as_percent_of_the_mean_size": 13.2, "mean_absolute_difference_in_changes_between_members_as_percent_of_their_mean_size": 50.3}}}, {"quantity": "the tetragonal phase's mean static permittivity", "methods_and_checks": ["DFT, for one domain at 0 K, from structures that the learned potential PET-MAD proposed. Each functional has its own relaxations. Against measurements, the static permittivity of stress-free cells in r²SCAN+rVV10 had errors of −31 to +145% (8 values) in HfO2 and its alloys and −11 to +27% (6 values) in ZrO2 and its alloys."], "members": [{"member": "Al", "note": "In r²SCAN and HSE06 the tetragonal cell has distorted with the cell's own period, and only 60 to 63% of the Hf and Zr that could have eight bonds keep them. That can halve its permittivity. The other methods are in a less distorted form. In r²SCAN+rVV10 the tetragonal cell would deform if it were wholly free, so its permittivity is only that of a held cell. The other methods weren't tested for that.", "PBEsol": 65.1, "LDA": 55.2, "HSE06": 37.4}, {"member": "Ga", "r²SCAN+rVV10": 57.6, "r²SCAN": 66.9, "PBEsol": 62.7, "LDA": 54.6, "HSE06": 61.1}, {"member": "In", "note": "Its own record lists a doubt. In r²SCAN+rVV10 the tetragonal cell would deform if it were wholly free, so its permittivity is only that of a held cell. The other methods weren't tested for that.", "PBEsol": 80.2, "LDA": 58.4, "HSE06": 74.2}, {"member": "Sc", "r²SCAN+rVV10": 98.4, "r²SCAN": 82.4, "PBEsol": 92.1, "LDA": 53.9, "HSE06": 74.4}, {"member": "Y", "r²SCAN+rVV10": 92.1, "r²SCAN": 89.5, "PBEsol": 83.0, "LDA": 51.1, "HSE06": 71.3}, {"member": "La", "note": "In r²SCAN the tetragonal cell has distorted with the cell's own period, and only 40% of the Hf and Zr that could have eight bonds keep them. That can halve its permittivity. The other methods are in a less distorted form.", "r²SCAN+rVV10": 65.8, "r²SCAN": 35.7, "PBEsol": 70.3, "LDA": 56.1, "HSE06": 62.9}, {"member": "Gd", "note": "Its own record lists a doubt. In r²SCAN+rVV10 the tetragonal cell would deform if it were wholly free, so its permittivity is only that of a held cell. The other methods weren't tested for that.", "PBEsol": 85.5, "LDA": 51.9, "HSE06": 83.7}, {"member": "Lu", "r²SCAN+rVV10": 84.3, "r²SCAN": 93.8, "PBEsol": 83.4, "LDA": 51.5}]}, {"quantity": "the monoclinic phase's mean static permittivity", "methods_and_checks": ["DFT, for one domain at 0 K, from structures that the learned potential PET-MAD proposed. Each functional has its own relaxations. Against measurements, the static permittivity of stress-free cells in r²SCAN+rVV10 had errors of −31 to +145% (8 values) in HfO2 and its alloys and −11 to +27% (6 values) in ZrO2 and its alloys."], "members": [{"member": "Al", "r²SCAN+rVV10": 18.8, "r²SCAN": 19.2, "PBEsol": 19.7, "LDA": 18.7, "HSE06": 18.5}, {"member": "Ga", "r²SCAN+rVV10": 18.9, "r²SCAN": 19.2, "PBEsol": 19.8, "LDA": 18.8, "HSE06": 18.5}, {"member": "In", "r²SCAN+rVV10": 18.7, "r²SCAN": 19.0, "PBEsol": 19.6, "LDA": 18.7, "HSE06": 18.3}, {"member": "Sc", "r²SCAN+rVV10": 18.7, "r²SCAN": 19.0, "PBEsol": 19.6, "LDA": 18.7, "HSE06": 18.3}, {"member": "Y", "r²SCAN+rVV10": 18.7, "r²SCAN": 19.1, "PBEsol": 19.6, "LDA": 18.7, "HSE06": 18.3}, {"member": "La", "r²SCAN+rVV10": 19.2, "r²SCAN": 19.6, "PBEsol": 20.1, "LDA": 19.1, "HSE06": 18.9}, {"member": "Gd", "r²SCAN+rVV10": 18.8, "r²SCAN": 19.2, "PBEsol": 19.7, "LDA": 18.7, "HSE06": 18.4}, {"member": "Lu", "r²SCAN+rVV10": 18.7, "r²SCAN": 19.0, "PBEsol": 19.6, "LDA": 18.6, "HSE06": 18.2}], "agreement": {"margin": 0.2, "all methods": {"on_each_member's_sign": {"agree": 8, "disagree": 0}, "on_each_pair's_order": {"agree": 7, "disagree": 0, "too_close_to_tell": 21}}, "r²SCAN against r²SCAN+rVV10": {"on_each_member's_sign": {"agree": 8, "disagree": 0}, "on_each_pair's_order": {"agree": 7, "disagree": 0, "too_close_to_tell": 21}, "mean_difference": 0.35, "mean_absolute_difference_as_percent_of_the_mean_size": 1.9, "mean_absolute_difference_in_changes_between_members_as_percent_of_their_mean_size": null}, "PBEsol against r²SCAN+rVV10": {"on_each_member's_sign": {"agree": 8, "disagree": 0}, "on_each_pair's_order": {"agree": 7, "disagree": 0, "too_close_to_tell": 21}, "mean_difference": 0.9, "mean_absolute_difference_as_percent_of_the_mean_size": 4.8, "mean_absolute_difference_in_changes_between_members_as_percent_of_their_mean_size": null}, "LDA against r²SCAN+rVV10": {"on_each_member's_sign": {"agree": 8, "disagree": 0}, "on_each_pair's_order": {"agree": 7, "disagree": 0, "too_close_to_tell": 21}, "mean_difference": -0.0625, "mean_absolute_difference_as_percent_of_the_mean_size": 0.3, "mean_absolute_difference_in_changes_between_members_as_percent_of_their_mean_size": null}, "HSE06 against r²SCAN+rVV10": {"on_each_member's_sign": {"agree": 8, "disagree": 0}, "on_each_pair's_order": {"agree": 7, "disagree": 0, "too_close_to_tell": 21}, "mean_difference": -0.387, "mean_absolute_difference_as_percent_of_the_mean_size": 2.1, "mean_absolute_difference_in_changes_between_members_as_percent_of_their_mean_size": null}}}]}